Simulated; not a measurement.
{"series": "The resistance of grain boundaries in Zr (hcp): symmetric tilt about [1-100]", "what_changes": "the tilt angle, which is 0° on (0001). A member keeps its usual name, which may be another description of the same boundary.", "about": "These values are gathered from the members' own records, and the series may have further members that aren't given here. A pair of members is compared in the methods that have both. The methods disagree on it if two put it in opposite orders, each by more than any stated margin, and it's otherwise too close to tell if one is within that margin. Signs are counted likewise. A percentage is null where the mean size is within the margin. Agreement between methods doesn't show that they're right.", "quantities": [{"quantity": "the specific resistance at 300 K, in fΩ m²", "methods_and_checks": ["Landauer transmission from plane-wave DFT, in r²SCAN, PBEsol and LAK (the meta-GGA of Lebeda, Aschebrock and Kümmel), across one flat, ordered boundary that r²SCAN relaxed from potentials' proposals. The resistance leaves out the perfect crystals' ballistic one. This method missed its lab check. As a share of what measured polycrystals show for each boundary crossed, which is itself uncertain by up to twofold, the median resistance of clean coincidence boundaries was about 90% in Al, 20% in Cu and 20% in Ni. Against less certain measurements it was about 50% in Au and 80% in Mo. Aluminium's coherent twin resisted 9 times as much as in its one measurement, in each of two programs. Earlier studies by this method missed too, as real boundaries in bulk metals resisted more than the calculated ones."], "members": [{"member": "(11-28)[1-100] symmetric tilt boundary, at 44°", "note": "Its disturbed atoms lie in separate layers, or spread over more than 9 Å, so it may include a fault beside the named boundary, and its values are those of the whole. The bicrystal in which it was searched was distorted even in its grains' middles, so thicker grains may have another form.", "r²SCAN": 3.01, "PBEsol": 2.99, "LAK": 3.2}, {"member": "(11-27)[1-100] symmetric tilt boundary, at 49°", "note": "The bicrystal in which it was searched was distorted even in its grains' middles, so thicker grains may have another form.", "r²SCAN": 3.27, "PBEsol": 3.18, "LAK": 3.42}, {"member": "(11-26)[1-100] symmetric tilt boundary, at 56°", "note": "Few or none of the search's random starts led straight to this form, so a lower one may well exist. The bicrystal in which it was searched was distorted even in its grains' middles, so thicker grains may have another form.", "r²SCAN": 1.73, "PBEsol": 1.89, "LAK": 1.69}, {"member": "(11-25)[1-100] symmetric tilt boundary, at 65°", "note": "The bicrystal in which it was searched was distorted even in its grains' middles, so thicker grains may have another form. An atom moved by 0.3 Å in the last relaxation, so this form differs from the bicrystal's.", "r²SCAN": 3.48, "PBEsol": 3.09, "LAK": 4.0}, {"member": "(11-24)[1-100] symmetric tilt boundary, at 77°", "note": "A lower candidate was set aside, since its grains had distorted to their middles or its relaxation hadn't ended. The bicrystal in which it was searched was distorted even in its grains' middles, so thicker grains may have another form. An atom moved by 0.2 Å in the last relaxation, so this form differs from the bicrystal's.", "r²SCAN": 5.27, "PBEsol": 4.69, "LAK": 5.97}, {"member": "(11-23)[1-100] symmetric tilt boundary, at 94°", "note": "A lower candidate was set aside, since its grains had distorted to their middles or its relaxation hadn't ended.", "r²SCAN": 4.23, "PBEsol": 3.78, "LAK": 4.71}, {"member": "(22-45)[1-100] symmetric tilt boundary, at 104°", "note": "The bicrystal in which it was searched was distorted even in its grains' middles, so thicker grains may have another form.", "r²SCAN": 3.48, "PBEsol": 3.19, "LAK": 3.74}, {"member": "(11-22)[1-100] symmetric tilt boundary, at 116°", "note": "A lower candidate was set aside, since its grains had distorted to their middles or its relaxation hadn't ended.", "r²SCAN": 3.42, "PBEsol": 3.08, "LAK": 3.63}, {"member": "(22-43)[1-100] symmetric tilt boundary, at 130°", "note": "The bicrystal in which it was searched was distorted even in its grains' middles, so thicker grains may have another form.", "r²SCAN": 2.51, "PBEsol": 2.36, "LAK": 2.77}, {"member": "(11-21)[1-100] symmetric tilt boundary, at 145°", "r²SCAN": 1.86, "PBEsol": 1.89, "LAK": 1.89}, {"member": "(22-41)[1-100] symmetric tilt boundary, at 162°", "note": "The bicrystal in which it was searched was distorted even in its grains' middles, so thicker grains may have another form.", "r²SCAN": 2.49, "PBEsol": 2.52, "LAK": 2.48}], "agreement": {"margin": 0.02, "all methods": {"on_each_member's_sign": {"agree": 11, "disagree": 0}, "on_each_pair's_order": {"agree": 48, "disagree": 4, "too_close_to_tell": 3}}, "PBEsol against r²SCAN": {"on_each_member's_sign": {"agree": 11, "disagree": 0}, "on_each_pair's_order": {"agree": 48, "disagree": 2, "too_close_to_tell": 5}, "mean_difference": -0.19, "mean_absolute_difference_as_percent_of_the_mean_size": 7.3, "mean_absolute_difference_in_changes_between_members_as_percent_of_their_mean_size": 23.8}, "LAK against r²SCAN": {"on_each_member's_sign": {"agree": 11, "disagree": 0}, "on_each_pair's_order": {"agree": 53, "disagree": 0, "too_close_to_tell": 2}, "mean_difference": 0.25, "mean_absolute_difference_as_percent_of_the_mean_size": 8.2, "mean_absolute_difference_in_changes_between_members_as_percent_of_their_mean_size": 23.0}}}]}